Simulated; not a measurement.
{"formula": "Pd4GaBi", "space_group": "Pmna", "property": "plasma frequency and Fermi velocity", "method": {"name": "r²SCAN", "program": "The DFT code and BoltzTraP2 26.3.1", "known_error": "In our tests on 28 metals, its plasma frequencies missed the measured ones by 13% in the median and were mostly too high, most of all in the magnets Fe and FeSn, at 1.7 and 2.6 times the measured."}, "notes": ["BoltzTraP2 interpolated the bands from 1134 irreducible k-points. The sums over the Fermi surface are at 300 K, without spin–orbit coupling. The plasma frequency is Drude's, unscreened. All electrons are taken to have one mean free path λ, which isn't calculated. Correlations that make electrons heavier are left out."], "structure": {"cell": {"a": 4.636, "b": 8.199, "c": 5.45}, "sites": [["Pd", "4h", 0, 0.1536, 0.3985], ["Pd", "4h", 0, 0.3015, 0.9152], ["Ga", "2a", 0, 0, 0], ["Bi", "2c", 0.5, 0.5, 0]], "relaxed_in": "r²SCAN", "starting_structure": "a calculated one from the Alexandria database"}, "values": {"plasma_frequency_eV": 4.36, "rms_fermi_velocity_1e5_m_per_s": 5.71, "resistivity_times_mean_free_path_1e-16_ohm_m2": 15.7, "lowest_plasma_frequency_eV": 4.16, "highest_plasma_frequency_eV": 4.73, "resistivity_times_mean_free_path_along_best_axis_1e-16_ohm_m2": 13.4, "resistivity_times_mean_free_path_along_worst_axis_1e-16_ohm_m2": 18.3}, "ground_state": {"method": "r²SCAN", "program": "dft", "energy_above_hull_meV_per_atom": 96, "magnetic_order": "none"}, "notes_on_the_results": {"notes": ["The plasma frequency is 4.73 eV along a, 4.16 along c and 4.16 along b, with a root mean square of 4.36. On their own k-mesh, these sums have 0.38 states per eV and atom at the Fermi level.", "The resistivity times λ is 13.4 × 10⁻¹⁶ Ω m² along a, 16.1 along c and 18.3 along b, with a harmonic mean of 15.7."]}, "run_times": {"this_property": ["r²SCAN single point with band energies, 8 runs (12 atoms, 224 k-points): from 16 s (bands at 72 k-points) to 45 s (bands at 320 k-points) on 16 vCPUs (Intel Xeon), summing to 4.3 min.", "BoltzTraP2, band interpolation and Boltzmann transport, 4 runs (12 atoms, 7 bands): from 6 s (175 irreducible k-points) to 12 s (1,134 irreducible k-points) on 4 vCPUs (Intel Xeon), summing to 33 s.", "Together these used 71 vCPU-minutes."]}}